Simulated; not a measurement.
{"formula": "TiSnTe2", "space_group": "R-3m", "property": "Bader charges", "method": {"name": "r²SCAN+rVV10, with Bader's analysis of the density", "program": "our DFT code", "known_error": "In our tests on over 100 crystals, our DFT code's and VASP's mean charges of an element differed by 0.01 e in the median, and by about 0.3 e at most, in perchlorates, where our DFT code's match a calculation with all the electrons."}, "notes": ["A Bader charge is not an oxidation state: in a salt it's usually smaller, and in an alloy it also counts how the atoms share the space.", "Our own script averages the atoms' charges, and gives any maximum of the density on a bond between two like atoms of a non-metal or metalloid to those atoms.", "Electrons between the atoms, as in an electride, count as an atom's unless the density has a maximum there.", "The values leave out spin–orbit coupling."], "caution": "The crystal's structure or ground state is in some doubt; see the notes after the results.", "structure": {"cell": {"a": 3.678, "c": 29.234}, "sites": [["Ti", "3a", 0, 0, 0], ["Sn", "3b", 0, 0, 0.5], ["Te", "6c", 0, 0, 0.3925]], "relaxed_in": "r²SCAN+rVV10", "starting_structure": "a calculated one from the Alexandria database"}, "values": {"mean_charges_e": {"Ti": 1.41, "Sn": 0.22, "Te": -0.82}, "mean_basin_volumes_Å3": {"Ti": 10.8, "Sn": 35.1, "Te": 34.1}}, "ground_state": {"method": "r²SCAN+rVV10", "program": "our DFT code", "energy_above_hull_meV_per_atom": 140, "magnetic_order": "antiferromagnetic", "kind_of_order_is_decided_in_this_method": false}, "notes_on_the_results": {"notes": ["The remaining notes are on the crystal's structure and ground state.", "The magnetic order is undecided, since the lowest states are too close to rank with confidence. DFT often gives a metal weak moments that the real one lacks, so this one's may not be real."]}, "run_times": {"this_property": ["Our DFT code, r²SCAN+rVV10 single point with Bader charges (8 atoms, 1,323 k-points, spin-polarised): 24 s on 16 vCPUs (AMD EPYC)."]}}